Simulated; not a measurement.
{"formula": "Ba2SrTeO6", "space_group": "R-3", "property": "doping limits", "method": {"name": "r²SCAN supercells of the charged native defects, at one k-point, corrected for their size, and set against HSE06's band edges", "program": "VASP 6.6.1, with our DFT code for the band edges and the permittivity, and pydefect 0.10.1 for the correction", "known_error": "Where two crystals' limits differed by 0.75 eV or more, the one with the lower value had reached the higher measured carrier density in 26 of 26 p-type pairs, mostly against three oxides, and 36 of 47 n-type ones, and in wide gaps the limits can be too hopeful by 0.7 eV or more."}, "notes": ["The limits are from vacancies of Ba, Sr, Te and O; the vacancy of a whole TeO₆ ion; interstitial Ba, Sr, Te and O; the antisites O on Ba, O on Sr, O on Te, Ba on O, Sr on O, Te on O, Te on Ba, Te on Sr and Sr on Te. Net charges are in brackets, with any spin. With its electrons paired, each is taken at its usual charges, or, if it has none, at growing charges of both signs, up to one that is too great for it, and beyond 4 only as far as its ions' full charges lead. Unpaired electrons are tried where one of those states has a level for them. A listed state needn't be the defect's stable one anywhere in the gap, and at a high charge may include carriers that the host traps beside it. No molecular ion was calculated as an interstitial. The supercell has 60 atoms, and its images lie 10.4 Å apart. There, at one mean-value k-point, away from Γ, VASP relaxed 107 defect structures with PBEsol, and then, with r²SCAN, each defect's best at each charge that it held. A relaxation stops, often at its first step in the second functional, once it is predicted to gain under 4 meV more in the first or 8 meV in the second, and that gain is counted. One that runs out of steps may have up to 50 meV left. The size correction (after Kumagai and Oba) uses a static permittivity of 15.0 to 19.5 by axis.", "A limit is the Fermi level at which the first of these native defects costs nothing, and says nothing of whether a dopant dissolves or is shallow.", "The remaining notes are on the crystal's structure and ground state.", "The gap in r²SCAN is typically 20 to 30% too narrow, by our tests."], "caution": "Some of these results are doubtful; see the notes after them.", "values": {"host_band_gap_eV": 5.28, "p_type_limit_above_valence_band_eV": 1.04, "n_type_limit_below_conduction_band_eV": 1.45, "growth_for_these_limits": "the best for each doping", "are_only_lower_bounds": true}, "structure": {"cell": {"a": 6.113, "c": 14.745}, "sites": [["Ba", "6c", 0, 0, 0.2516], ["Sr", "3a", 0, 0, 0], ["Te", "3b", 0, 0, 0.5], ["O", "18f", 0.0399, 0.4721, 0.2422]], "relaxed_in": "r²SCAN", "starting_structure": "a calculated one from the Materials Project"}, "ground_state": {"method": "r²SCAN", "program": "our DFT code", "energy_above_hull_meV_per_atom": 0, "magnetic_order": "none"}, "notes_on_the_results": {"notes": ["Aligned by the mean electrostatic potential, HSE06's valence-band top lies 0.80 eV below r²SCAN's, and its conduction-band bottom 0.24 eV above r²SCAN's, whose gap is 4.24 eV with the supercell's settings. These values leave out spin–orbit coupling, which hardly changes the ground state's gap. The chemical potentials are bounded by the crystal's competing phases, calculated in our DFT code with r²SCAN at 0 K, and by O₂ at 1000 K and 1 bar, with free energies from CODATA and the NIST-JANAF tables. Any lower form of its own formula is ignored.", "p-type limit: 1.04 eV, counted from the valence-band top into the gap. With the Fermi level there, the O vacancy (2+) costs nothing. This is in the growth that favours p-type doping most, with chemical potentials, counted from the elements at 0 K, of −4.42 eV for Ba, −4.85 eV for Sr, −5.33 eV for Te and −1.10 eV for O, in equilibrium with O₂ gas at 1000 K and 1 bar, solid SrO from the Materials Project and solid BaO from the Materials Project.", "In that growth, with the Fermi level at the valence-band top, the formation energies, in the order in which the donors would pin it, are −2.08 eV for the O vacancy (2+), −2.56 eV for Te on Sr (4+), −3.35 eV for the TeO₆ vacancy (6+), −2.50 eV for the TeO₆ vacancy (5+, spin 1/2), 0.08 eV for Te on Sr (3+, spin 1/2), 1.35 eV for Te on Ba (4+), 0.48 eV for the O vacancy (+, spin 1/2), 1.36 eV for interstitial Sr (2+), 1.47 eV for Te on Sr (2+), 2.22 eV for Sr on O (3+, spin 1/2), 4.71 eV for interstitial Te (6+), 3.65 eV for interstitial Te (4+), 2.97 eV for Ba on O (3+, spin 1/2), 3.08 eV for Te on Ba (3+, spin 1/2), 3.12 eV for O on Te (3+, spin 1/2), 2.55 eV for interstitial Ba (2+), 3.36 eV for Te on Ba (2+), 3.56 eV for O on Sr (2+), 3.88 eV for O on Te (2+), 6.32 eV for interstitial Te (3+, spin 1/2), 4.22 eV for Sr on O (2+), 6.49 eV for Te on O (3+, spin 1/2), 5.09 eV for Ba on O (2+), 7.38 eV for Te on O (2+), 4.11 eV for O on Sr (+, spin 1/2), 5.17 eV for Te on Sr (+, spin 1/2), 5.47 eV for O on Te (+, spin 1/2), 5.51 eV for interstitial Sr (+, spin 1/2), 5.65 eV for Te on Ba (+, spin 1/2), 6.15 eV for O on Ba (+, spin 1/2), 6.79 eV for interstitial Ba (+, spin 1/2), 8.38 eV for Sr on O (+, spin 1/2), 9.31 eV for Ba on O (+, spin 1/2) and 9.43 eV for Te on O (+, spin 1/2). Where a defect costs more at a greater charge, by these energies it never takes that charge with the Fermi level in the gap. For Ba on O (4+), Sr on O (4+), Te on O (4+) and Te on O (6+) there is only a rough estimate from PBEsol, by which each would pin the Fermi level later. Around the O vacancy (2+), its nearest Te (at first 1.93 Å away) moves about 0.05 Å outwards.", "n-type limit: 1.45 eV, counted from the conduction-band bottom into the gap. With the Fermi level there, the Sr vacancy (2−) costs nothing. This is in the growth that favours n-type doping most, with chemical potentials, counted from the elements at 0 K, of −3.27 eV for Ba, −3.52 eV for Sr, −0.97 eV for Te and −2.43 eV for O, in equilibrium with solid SrO from the Materials Project, solid BaTe from the Materials Project and solid Ba₂OTe from the Materials Project.", "In that growth, with the Fermi level at the conduction-band bottom, the formation energies, in the order in which the acceptors would pin it, are −2.90 eV for the Sr vacancy (2−), −2.50 eV for the Ba vacancy (2−), −2.01 eV for Sr on Te (4−), −0.21 eV for interstitial O (2−), −0.24 eV for interstitial O (3−, spin 1/2), 0.39 eV for Sr on Te (3−, spin 1/2), 0.43 eV for O on Sr (3−, spin 1/2), 0.70 eV for O on Sr (2−), 1.17 eV for O on Ba (2−), 4.05 eV for O on Te (4−), 1.92 eV for interstitial O (−, spin 1/2), 3.97 eV for O on Sr (−, spin 1/2), 8.15 eV for O on Te (2−, spin 1), 4.28 eV for O on Ba (−, spin 1/2) and 10.88 eV for O on Te (−, spin 3/2). For the Te vacancy (6−), O on Ba (4−), O on Sr (4−), O on Te (6−), O on Te (3−), O on Te (5−), Ba on O (2−), Ba on O (4−), Sr on O (2−), Sr on O (4−), Te on O (2−) and Te on O (4−) there is only a rough estimate from PBEsol, by which each would pin the Fermi level later. Around the Sr vacancy (2−), its 6 nearest O (at first 2.41 Å away) move about 0.05 Å outwards.", "HSE06 often falls short in a gap this wide. DD-RSH-CAM, a hybrid whose exact exchange follows the crystal's screening in r²SCAN, puts the band edges 7.0 eV apart, by our DFT code and without spin–orbit coupling. In oxides that is often 0.5 eV or more too wide. With its edges in place of HSE06's, the same defects would give a p-type limit of 2.16 eV and an n-type limit of 2.04 eV. In our tests on four oxides and nitrides, published n-type limits lay within about 0.2 eV of DD-RSH-CAM's, and three p-type ones between the two hybrids'.", "Interstitial Te (5+), O on Ba (2+), O on Sr (4+), O on Sr (3+), O on Te (4+), Te on O (8+), Te on O (7+) and the Sr vacancy (−) are left out, since each doesn't hold that charge here, and takes electrons from the valence band or from distant atoms. O on Te (8−) is left out, since it gave no energy, so a limit may in truth lie deeper in the gap. Whether a defect holds a charge was tested only in PBEsol or r²SCAN, so a state that is left out might be held with the Fermi level between r²SCAN's band edge and HSE06's. One of the runs for each of O on Ba (4−) and O on Te (6−) gave no usable energy, so a cheaper form may have been missed. A hole or an electron in a wide orbital that is made of a band's own states is taken to move with that band's edge from r²SCAN to HSE06. The formation energies above include that change, which is 0.80 eV for O on Ba (+, spin 1/2)."]}, "run_times": {"this_property": ["Our DFT code, r²SCAN single point (10 atoms, 4×4×4 k-mesh): 6 s on 4 vCPUs (AMD EPYC).", "Our DFT code, HSE06 single point with band energies (10 atoms, 3×3×3 k-mesh, bands at 4 k-points): 30 s on 16 vCPUs (AMD EPYC).", "Our DFT code, r²SCAN single point with band energies (10 atoms, 5×5×5 k-mesh, bands at 4 k-points): 7 s on 4 vCPUs (AMD EPYC).", "Our DFT code, r²SCAN DFPT Γ-point phonons, permittivity and Born charges with their ground state (10 atoms, 4×4×4 k-mesh, further k-points of its own for the field's response): 24 s on 16 vCPUs (AMD EPYC).", "pydefect, finite-size charge corrections, 154 runs: 2 to 3 s each on 4 vCPUs, summing to 6.2 min.", "Our DFT code, r²SCAN DFPT permittivity and Born charges with their ground state (10 atoms, 4×4×4 k-mesh, further k-points of its own for the field's response): 9 s on 16 vCPUs (AMD EPYC).", "Our DFT code, RPA@r²SCAN dielectric matrix at one q-point with its ground state (10 atoms, 4 k-points, 664 empty bands, 150 eV screening cutoff): 9 s on 16 vCPUs (AMD EPYC).", "Our DFT code, DD-RSH-CAM single point (10 atoms, 3×3×3 k-mesh): 19 s on 16 vCPUs (AMD EPYC).", "Our DFT code, DD-RSH-CAM's screened stand-in single point with band energies (10 atoms, 3×3×3 k-mesh, bands at 4 k-points): 34 s on 16 vCPUs (AMD EPYC).", "Its runs, timed or not, include those on the perfect crystal, and any on an element, but not those behind its hull of competing phases."]}}